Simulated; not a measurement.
{"material": "amorphous SiO₂/largely crystalline HfO₂ with an oxide layer of 75% Ga and 25% Sc", "family": "dipole layers between amorphous silica and largely crystalline hafnia", "design": {"dopant": "Sc", "codopant": "Ga", "share": 75}, "added_cations_1e14_per_cm2": {"Ga": 5.44, "Sc": 1.81}, "method": "Learned potentials made this structure. NEP89 quenched the two films, and PET-MAD relaxed them, and then, with every mass set to 25 u, melted the middle of the stack at 5000 K, held it at 3200 K for 4.5 ps, cooled it to 1400 K in 9 ps and then to 100 K, and relaxed it. r²SCAN at 500 eV (PAW, Γ point, dipole correction) then relaxed it for up to 12 steps, towards 0.12 eV/Å. Atoms tagged 0 stayed where the potentials put them, and those tagged 2 moved as one body. The undoped stacks' and crystalline oxides' values were calculated beforehand in the DFT code, with the same PAW files. A threshold shift is the vacuum step of a blank, which is the same stack with a layer of HfO₂, less this stack's.", "check_against_measurements": "This method missed its check: for six elements, differences between mean shifts were 0.32 V off, where 0.25 was allowed and predicting no change gives 0.44. That supports a large change's direction, and not its size. The other quantities are unchecked. No measured shift was compared for Ga. Measured with Sc alone, in other stacks: −0.05 V for a whole film of its oxide, with fixed charge taken out (Adachi et al., ECS Transactions 11(4), 157, 2007).", "limits": "There is no silicon channel, gate metal or fixed charge, and the layer was put at the interface by hand. The potentials have no explicit long-range electrostatics. PET-MAD's energies favour large dipoles more than r²SCAN's do, so it probably exaggerates differences between layers. The slab's free faces can set its gap. The melt's height is fixed by an assumed volume for each oxide, which the added thickness mostly repeats.", "note": "This is one small glass. Its step scatters from glass to glass by 0.6 to 1.2 V, depending on the layer, so only the mean of many is a prediction. A state's shares are as the DFT code divides it among the atoms, and another division would give other shares.", "zero_of_the_shifts": "The blank only adds HfO₂ to HfO₂, which should shift nothing, yet its vacuum step lies 0.26 ± 0.05 V from that of the stack with no layer, for an unknown cause. So the zero of these shifts is unsure by about that much, and those from the blank were mostly more negative than the measured ones.", "threshold_shift_of_all_cells_V": {"mean": 0.043, "standard_error": 0.068, "cells": 127, "mean_from_the_stack_with_no_layer": 0.308}, "r2SCAN": {"vacuum_step_hafnia_less_silica_eV": -1.185, "slab_gap_eV": 4.11, "highest_filled_state_shares": {"O": 0.94, "Si": 0.01, "Hf": 0.03, "Sc": 0.01, "Ga": 0.01}, "lowest_empty_state_shares": {"O": 0.4, "Si": 0.0, "Hf": 0.59, "Sc": 0.0, "Ga": 0.01}, "threshold_shift_V": -0.339, "largest_force_left_eV_per_angstrom": 0.084, "dopants": {"Ga": {"effective_coordination_number": 3.92, "oxygen_bond_angstrom": 1.866, "share_of_its_oxygens_on_Si": 0.27, "share_of_its_oxygens_on_Hf": 0.64}, "Sc": {"effective_coordination_number": 4.25, "oxygen_bond_angstrom": 2.054, "share_of_its_oxygens_on_Si": 0.33, "share_of_its_oxygens_on_Hf": 0.56}}, "Si_O_Si_bridges": 41, "oxygens_on_one_Si": 13, "O_O_bonds": 0}, "structure_from_the_learned_potentials": {"cell_angstrom": [10.5, 10.5, 29.0], "elements": "O Si Si O O O Si O O O O Si O Si Si O Si Si O O O Si Si O O O O O O O O O Si O O O Si Si O O O Si O O O O Si O Si O Si O O O O Si O O Si Si O O Si Si O O Si O Si O O O Hf O O Hf O O Hf O O O Hf Hf Hf O O Hf O O Hf O O Hf O O O Hf O O O O O O Hf Hf O O O O O O O O O O O Hf Hf O O O O O O Hf Hf O O Hf O O Hf Hf Hf O O O O Hf O Hf Hf Hf Sc O Ga Ga O O O O O O Ga O O O Ga Ga Sc Ga O O", "tags": "11011110011110101111101110110111100101000000001100000110011111001001000012212211222112212211122211111112211121121222122111212212221122222111122111111111111111111111", "positions_angstrom": [[1.377, 2.419, 9.766], [1.758, 8.055, 9.585], [0.545, 3.571, 9.021], [7.392, 4.244, 9.912], [10.18, 4.435, 10.089], [4.182, 6.408, 13.448], [4.971, 2.735, 11.827], [4.433, 6.752, 5.434], [5.133, 9.379, 5.93], [8.642, 9.243, 10.526], [4.869, 5.487, 9.673], [8.716, 4.814, 10.646], [7.155, 10.41, 15.921], [8.955, 9.348, 7.07], [5.516, 10.421, 12.282], [5.259, 4.156, 5.49], [9.386, 7.886, 10.985], [8.705, 10.391, 16.404], [2.059, 8.617, 13.126], [5.222, 2.252, 10.225], [2.202, 1.718, 14.202], [8.358, 6.497, 8.324], [2.557, 9.627, 11.972], [5.727, 1.522, 12.63], [0.787, 2.751, 12.281], [4.256, 7.725, 7.871], [8.711, 6.53, 9.993], [7.179, 7.574, 15.776], [6.817, 6.023, 8.248], [3.953, 10.16, 12.543], [9.216, 7.434, 12.479], [6.498, 9.443, 13.074], [5.898, 0.86, 9.571], [9.848, 2.943, 8.046], [9.446, 10.3, 8.284], [3.794, 0.88, 16.523], [4.066, 5.213, 5.868], [0.779, 1.648, 11.105], [5.896, 3.523, 7.9], [5.955, 1.586, 5.975], [10.474, 4.151, 5.757], [6.244, 3.152, 6.354], [1.408, 8.662, 8.107], [2.59, 8.597, 5.867], [10.284, 9.016, 6.145], [8.441, 7.936, 7.644], [2.145, 2.98, 13.211], [9.809, 1.133, 10.643], [6.064, 0.06, 6.588], [7.864, 3.404, 6.168], [1.165, 8.214, 6.574], [2.559, 4.74, 5.42], [1.379, 4.453, 7.923], [7.513, 1.039, 9.491], [3.39, 2.852, 12.137], [1.242, 4.994, 6.372], [0.971, 6.608, 6.403], [2.476, 6.601, 9.414], [5.446, 5.354, 13.449], [8.859, 0.188, 9.751], [5.671, 10.203, 10.668], [5.544, 4.222, 12.25], [9.262, 3.897, 6.832], [3.867, 6.323, 8.661], [2.749, 8.923, 10.5], [5.434, 0.229, 8.088], [4.122, 8.143, 6.273], [0.376, 7.867, 10.398], [6.134, 4.733, 8.961], [9.126, 5.378, 7.474], [7.634, 10.082, 6.431], [3.843, 5.244, 7.467], [3.815, 2.331, 18.054], [5.536, 7.654, 21.763], [5.535, 10.377, 21.57], [3.051, 7.611, 14.557], [9.036, 7.653, 21.762], [7.288, 5.167, 23.524], [0.431, 7.587, 17.359], [3.637, 6.445, 16.253], [9.038, 10.377, 21.57], [0.285, 2.726, 23.574], [9.036, 3.874, 23.151], [8.975, 5.147, 19.478], [7.373, 2.423, 18.195], [3.785, 5.168, 23.525], [9.034, 2.403, 21.762], [3.928, 7.603, 18.058], [3.785, 7.976, 23.576], [7.285, 2.726, 23.58], [9.076, 10.093, 19.476], [7.291, 6.35, 19.887], [9.102, 6.452, 17.882], [9.037, 9.123, 23.153], [0.286, 7.976, 23.576], [0.287, 10.418, 23.527], [0.296, 5.875, 20.029], [2.136, 4.951, 19.484], [9.466, 5.284, 14.893], [3.252, 3.852, 16.73], [1.212, 7.187, 15.548], [7.366, 9.005, 19.285], [3.817, 9.04, 19.592], [0.285, 5.168, 23.525], [2.037, 3.873, 23.151], [7.37, 7.581, 17.699], [1.802, 3.144, 18.838], [7.847, 2.989, 16.366], [7.286, 10.416, 23.527], [3.702, 1.033, 19.772], [6.716, 6.453, 13.371], [9.038, 5.127, 21.567], [3.952, 3.845, 19.656], [2.037, 10.376, 21.57], [5.536, 5.128, 21.568], [5.536, 2.403, 21.764], [7.372, 1.007, 19.968], [5.536, 3.874, 23.151], [7.285, 6.539, 22.051], [5.676, 6.231, 17.81], [5.584, 4.577, 14.846], [9.422, 3.373, 18.61], [2.037, 2.402, 21.762], [5.738, 1.115, 18.054], [3.786, 2.727, 23.577], [3.786, 1.287, 22.053], [5.605, 4.941, 19.449], [7.286, 7.975, 23.578], [2.035, 5.127, 21.568], [2.036, 9.123, 23.152], [0.196, 0.985, 19.939], [3.752, 6.37, 19.712], [0.285, 6.538, 22.05], [5.537, 9.124, 23.153], [0.284, 1.288, 22.052], [2.035, 7.654, 21.76], [3.786, 10.417, 23.528], [9.937, 0.323, 15.475], [1.506, 0.835, 17.769], [2.012, 10.072, 19.327], [8.849, 0.84, 17.817], [7.285, 1.288, 22.053], [3.785, 6.539, 22.05], [5.59, 10.191, 19.454], [1.737, 4.882, 15.894], [1.567, 0.351, 11.604], [0.314, 2.193, 18.435], [4.827, 4.888, 16.428], [8.625, 4.706, 12.192], [1.466, 5.895, 17.804], [5.448, 8.927, 17.667], [7.259, 3.83, 19.648], [0.251, 8.913, 19.269], [2.07, 4.376, 14.019], [8.587, 6.0, 13.477], [0.456, 3.085, 16.217], [4.616, 8.842, 15.072], [5.568, 3.608, 17.738], [9.292, 3.711, 15.706], [5.276, 10.325, 16.272], [1.267, 1.151, 15.738], [6.291, 8.163, 14.324], [9.094, 8.939, 17.169], [2.203, 8.622, 17.673]]}, "structure_after_r2SCAN": {"cell_angstrom": [10.5, 10.5, 29.0], "elements": "O Si Si O O O Si O O O O Si O Si Si O Si Si O O O Si Si O O O O O O O O O Si O O O Si Si O O O Si O O O O Si O Si O Si O O O O Si O O Si Si O O Si Si O O Si O Si O O O Hf O O Hf O O Hf O O O Hf Hf Hf O O Hf O O Hf O O Hf O O O Hf O O O O O O Hf Hf O O O O O O O O O O O Hf Hf O O O O O O Hf Hf O O Hf O O Hf Hf Hf O O O O Hf O Hf Hf Hf Sc O Ga Ga O O O O O O Ga O O O Ga Ga Sc Ga O O", "tags": "11011110011110101111101110110111100101000000001100000110011111001001000012212211222112212211122211111112211121121222122111212212221122222111122111111111111111111111", "positions_angstrom": [[1.361, 2.382, 9.729], [1.737, 8.025, 9.574], [0.545, 3.571, 9.021], [7.403, 4.222, 9.881], [10.194, 4.438, 10.089], [4.098, 6.247, 13.19], [4.94, 2.623, 11.75], [4.433, 6.752, 5.434], [5.133, 9.379, 5.93], [8.644, 9.206, 10.524], [4.871, 5.492, 9.671], [8.718, 4.786, 10.629], [6.967, 10.102, 15.751], [8.955, 9.348, 7.07], [5.46, 10.338, 12.238], [5.259, 4.156, 5.49], [9.372, 7.845, 10.995], [8.533, 10.092, 16.173], [1.975, 8.556, 13.05], [5.165, 2.158, 10.164], [2.137, 1.668, 14.127], [8.358, 6.497, 8.324], [2.51, 9.59, 11.936], [5.714, 1.432, 12.566], [0.749, 2.718, 12.219], [4.256, 7.725, 7.871], [8.704, 6.507, 9.993], [7.052, 7.282, 15.567], [6.817, 6.023, 8.248], [3.89, 10.138, 12.522], [9.168, 7.38, 12.485], [6.42, 9.326, 13.005], [5.871, 0.784, 9.569], [9.848, 2.943, 8.046], [9.446, 10.3, 8.284], [3.611, 0.577, 16.322], [4.066, 5.213, 5.868], [0.746, 1.609, 11.054], [5.896, 3.523, 7.9], [5.955, 1.586, 5.975], [10.474, 4.151, 5.757], [6.244, 3.152, 6.354], [1.408, 8.662, 8.107], [2.59, 8.597, 5.867], [10.284, 9.016, 6.145], [8.441, 7.936, 7.644], [2.117, 2.917, 13.127], [9.764, 1.126, 10.626], [6.064, 0.06, 6.588], [7.864, 3.404, 6.168], [1.165, 8.214, 6.574], [2.559, 4.74, 5.42], [1.379, 4.453, 7.923], [7.479, 0.972, 9.517], [3.365, 2.747, 12.074], [1.242, 4.994, 6.372], [0.971, 6.608, 6.403], [2.462, 6.579, 9.392], [5.375, 5.228, 13.252], [8.841, 0.15, 9.752], [5.608, 10.105, 10.629], [5.535, 4.107, 12.071], [9.262, 3.897, 6.832], [3.867, 6.323, 8.661], [2.739, 8.896, 10.472], [5.434, 0.229, 8.088], [4.122, 8.143, 6.273], [0.362, 7.823, 10.398], [6.134, 4.733, 8.961], [9.126, 5.378, 7.474], [7.634, 10.082, 6.431], [3.843, 5.244, 7.467], [3.638, 2.028, 17.814], [5.356, 7.265, 21.527], [5.354, 9.988, 21.333], [2.9, 7.322, 14.351], [8.855, 7.264, 21.525], [7.107, 4.778, 23.288], [0.244, 7.319, 17.146], [3.461, 6.181, 16.031], [8.858, 9.988, 21.334], [0.104, 2.338, 23.338], [8.855, 3.486, 22.915], [8.796, 4.806, 19.246], [7.188, 2.094, 17.939], [3.604, 4.779, 23.288], [8.853, 2.014, 21.525], [3.723, 7.282, 17.862], [3.604, 7.587, 23.34], [7.105, 2.337, 23.343], [8.892, 9.755, 19.239], [7.104, 5.994, 19.65], [8.93, 6.148, 17.683], [8.856, 8.735, 22.917], [0.106, 7.587, 23.34], [0.106, 10.029, 23.29], [0.118, 5.495, 19.794], [1.967, 4.607, 19.255], [9.331, 5.124, 14.859], [3.08, 3.608, 16.55], [1.044, 6.942, 15.351], [7.187, 8.666, 19.05], [3.637, 8.689, 19.395], [0.104, 4.779, 23.288], [1.856, 3.485, 22.914], [7.192, 7.248, 17.491], [1.617, 2.814, 18.58], [7.677, 2.667, 16.115], [7.105, 10.028, 23.29], [3.496, 0.683, 19.51], [6.632, 6.328, 13.177], [8.857, 4.738, 21.33], [3.783, 3.483, 19.438], [1.856, 9.987, 21.333], [5.356, 4.739, 21.332], [5.356, 2.014, 21.528], [7.199, 0.652, 19.731], [5.356, 3.485, 22.915], [7.105, 6.15, 21.814], [5.493, 5.911, 17.582], [5.474, 4.432, 14.64], [9.251, 3.05, 18.352], [1.856, 2.013, 21.525], [5.555, 0.796, 17.843], [3.605, 2.338, 23.341], [3.605, 0.898, 21.816], [5.426, 4.588, 19.214], [7.106, 7.586, 23.342], [1.854, 4.738, 21.332], [1.856, 8.734, 22.916], [0.024, 0.642, 19.704], [3.582, 6.007, 19.492], [0.104, 6.149, 21.814], [5.356, 8.735, 22.917], [0.104, 0.899, 21.815], [1.855, 7.265, 21.524], [3.605, 10.029, 23.291], [9.731, 0.051, 15.216], [1.257, 0.507, 17.49], [1.837, 9.754, 19.077], [8.68, 0.527, 17.59], [7.104, 0.899, 21.816], [3.605, 6.15, 21.814], [5.404, 9.854, 19.224], [1.536, 4.647, 15.741], [1.507, 0.297, 11.553], [0.124, 1.853, 18.221], [4.651, 4.615, 16.205], [8.622, 4.647, 12.171], [1.332, 5.65, 17.618], [5.247, 8.602, 17.456], [7.084, 3.481, 19.402], [0.07, 8.58, 19.045], [2.058, 4.348, 13.871], [8.502, 5.934, 13.455], [0.273, 2.857, 15.956], [4.462, 8.564, 14.878], [5.398, 3.287, 17.486], [9.098, 3.499, 15.551], [5.081, 10.014, 16.078], [1.042, 0.927, 15.49], [6.157, 7.975, 14.16], [8.934, 8.645, 16.942], [2.034, 8.346, 17.461]]}, "run_times": ["melt and quench of 2 cells with the learned potential PET-MAD, 64 runs (164 atoms): 2,055 to 5,384 s each on 4 vCPUs (AMD EPYC, Intel Xeon).", "r²SCAN relaxation, 128 runs (164 atoms): 103 to 858 s each on 16 vCPUs (AMD EPYC, Intel Xeon).", "HSE06 single point, 4 runs (164 atoms): 388 to 704 s each on 16 vCPUs (AMD EPYC, Intel Xeon)."]}